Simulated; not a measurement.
{"formula": "Li2Cu2PaTe4", "space_group": "C2/m", "property": "orbital make-up of the electronic states", "method": {"name": "r²SCAN+rVV10, with Löwdin's projections of the states", "program": "our DFT code", "known_error": "In our tests on 61 crystals, our DFT code and VASP agreed within 0.05 eV on a centre and 1 point on a share nine times in ten, but another choice of orbitals often changes a share by 10 to 60% of itself, and typically moves a centre by 0.1 eV, or by 0.3 for an early metal's d and 0.7 for a metal's p."}, "notes": ["Our DFT code projects the states on free atoms' orbitals, made orthogonal by Löwdin's method, and our own script averages over energy, so counts and shares are approximate.", "A shell's centre is the mean energy of the middle 80% of its filled states, over all its element's atoms, and its marks are the means around their 10% and 90% points. Its count includes its share of the bonds, so a formally empty shell has one too.", "Energies are from the valence-band top, and states are counted down to −12 eV, or −17 for Pa 6d, Te 5s and Te 5p. A shell may have gaps between its marks, so its centre is a mean and needn't be a level. Weight in a distant band can pull a mark far out, and the centre too.", "In reality the 5f states of Pa are much changed by spin–orbit coupling and by correlation, which are left out, so their figures are only a rough guide.", "The shares of the highest filled and the lowest empty state are means over any states that are degenerate with them. Those within 0.3 eV can differ, since a flatter band nearby can outweigh that state.", "The rest of the states lies in shells that aren't named, such as most elements' outer s, or in no orbital, as between the atoms. Most metals' empty p shells aren't projected on, so their neighbours' counts and shares take in part of that weight.", "The d shell of Pa is wide enough to take in part of the neighbours' states, so its weight in the filled states can be too high.", "These states are calculated without spin–orbit coupling, which would split Te 5p.", "The remaining notes are on the crystal's structure and ground state.", "Few compounds of Pa have been made, so a missing competing phase is likelier than usual.", "A partly filled 5f shell has several states in r²SCAN, and a calculation can end in one that is up to 0.1 eV per atom above the lowest, with another gap and another ranking of the magnetic orders.", "r²SCAN+rVV10 can choose the wrong magnetic order, or give one to a crystal that really has none."], "caution": "The crystal's structure or ground state is in some doubt; see the notes after the results.", "structure": {"cell": {"a": 15.442, "b": 4.07, "c": 8.438, "beta": 120.64}, "sites": [["Li", "4i", 0.1206, 0, 0.6889], ["Cu", "4i", 0.3154, 0, 0.012], ["Pa", "2a", 0, 0, 0], ["Te", "4i", 0.2289, 0, 0.2187], ["Te", "4i", 0.4943, 0, 0.7239]], "relaxed_in": "r²SCAN+rVV10", "starting_structure": "a calculated one from the Alexandria database"}, "values": {"filled_shells": {"Cu 3d": {"electrons_per_atom": 9.8, "centre_eV": -3.14, "lower_mark_eV": -4.2, "upper_mark_eV": -1.9}, "Pa 6d": {"electrons_per_atom": 2.9, "centre_eV": null, "lower_mark_eV": null, "upper_mark_eV": -1.1}, "Pa 5f": {"electrons_per_atom": 1.8, "centre_eV": -1.28, "lower_mark_eV": -3.5, "upper_mark_eV": -0.4}, "Te 5s": {"electrons_per_atom": 1.7, "centre_eV": -11.7, "lower_mark_eV": -12.3, "upper_mark_eV": -8.6}, "Te 5p": {"electrons_per_atom": 4.6, "centre_eV": -3.28, "lower_mark_eV": -5.2, "upper_mark_eV": -1.4}}, "shares_within_0.3_eV_of_the_valence_band_top_percent": {"Pa 6d": 53, "Pa 5f": 28, "Te 5p": 13, "Cu 3d": 2, "Te 5s": 1, "the rest": 4}, "shares_within_0.3_eV_of_the_conduction_band_bottom_percent": {"Pa 5f": 87, "Te 5p": 5, "Pa 6d": 2, "Cu 3d": 1, "the rest": 4}, "shares_of_the_highest_filled_state_percent": {"Pa 6d": 67, "Te 5p": 17, "Pa 5f": 8, "Cu 3d": 2, "Te 5s": 1, "the rest": 5}, "shares_of_the_lowest_empty_state_percent": {"Pa 5f": 86, "Te 5p": 5, "Cu 3d": 1, "the rest": 7}}, "ground_state": {"method": "r²SCAN+rVV10", "program": "our DFT code", "energy_above_hull_meV_per_atom": 50, "magnetic_order": "antiferromagnetic"}, "notes_on_the_results": {"notes": ["Part of Pa 6d lies far down, among the s bands, which pull its lower mark down to −10.8 eV, and can pull its centre too, which comes out at −3.96 eV, so neither is given as a value.", "The remaining notes are on the crystal's structure and ground state.", "The ground state's moments on protactinium are the spins alone, without the orbital moments that spin–orbit coupling brings. The real moments on protactinium, and their order, may be quite different, or they may vanish.", "In r²SCAN+rVV10, a gap as narrow as this crystal's is often half the real one, or less."]}, "run_times": {"this_property": ["Our DFT code, r²SCAN+rVV10 single point with density of states (18 atoms, 8×8×8 k-mesh, 14×14×14 k-mesh for the density of states, spin-polarised): 8.1 min on 16 vCPUs (Intel Xeon)."]}}